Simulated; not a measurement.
{"formula": "Li2CN2", "space_group": "I4/mmm", "property": "point defect", "of": {"defect": "P on N's site"}, "method": {"name": "DD-RSH-CAM supercell at one k-point, with the atoms held where r²SCAN left them after a search in PBEsol, and corrected for its size", "program": "VASP 6.6.1, with our DFT code for the band gap and the permittivities, and pydefect 0.10.1 for the correction"}, "notes": ["Charges from +2 to −2 were calculated, in a supercell of 80 atoms whose images lie 10.3 Å apart. There, at one mean-value k-point, away from Γ, VASP relaxed 15 defect structures with PBEsol, and then, with r²SCAN, the best at each charge that the defect held. A relaxation stops, often at its first step in the second functional, once it is predicted to gain under 4 meV more in the first or 8 meV in the second, and that gain is counted. One that runs out of steps may have up to 50 meV left. The size correction (after Kumagai and Oba) uses a static permittivity of 4.0 to 7.0 by axis.", "An electron that might trap itself beside it wasn't sought. Only the nearest neighbours are listed, so longer bonds may be left out.", "The remaining notes are on the crystal's structure and ground state.", "The gap in r²SCAN is typically 20 to 30% too narrow, by our tests."], "caution": "Some of these results are doubtful; see the notes after them.", "structure": {"cell": {"a": 3.656, "c": 8.705}, "sites": [["Li", "4d", 0, 0.5, 0.25], ["C", "2a", 0, 0, 0], ["N", "4e", 0, 0, 0.141]], "relaxed_in": "r²SCAN", "starting_structure": "a measured one from the Crystallography Open Database"}, "values": {"host_band_gap_eV": 6.9, "stable_charges": [1, 0], "transition_levels": [{"charges": "+1/0", "above_valence_band_eV": 1.78, "below_conduction_band_eV": 5.12}]}, "ground_state": {"method": "r²SCAN", "program": "our DFT code", "energy_above_hull_meV_per_atom": 0, "magnetic_order": "none"}, "notes_on_the_results": {"notes": ["VASP then ran DD-RSH-CAM on three of the defect's structures and on the perfect cell, with the atoms held. Those are the states that were stable in r²SCAN or might become so, and the hybrid hasn't tested any other charge. The valence-band top is the perfect cell's highest level, moved by r²SCAN's step from its k-point to the true top, and the gap of 6.9 eV is DD-RSH-CAM's by our DFT code. DD-RSH-CAM's share of exact exchange falls from 100% at short range to 38% at long range, which is the inverse of the crystal's electronic permittivity, and is half way between at 0.4 Å.", "As the Fermi level rises through the gap, the defect's charge goes from +1 to 0. (+1/0) lies 1.78 eV above the valence-band top and 5.12 eV below the conduction-band bottom. No negative state was found to be stable in the gap.", "Counting from the valence-band top, the study from r²SCAN's energies, in HSE06's gap of 4.9 eV, has (+1/0) at 1.12 eV. That puts (+1/0) 3.77 eV below HSE06's conduction-band bottom. That study's energy at a charge of +1 isn't plain r²SCAN's, whose self-interaction tends to spread a carrier. The trapped hole's energy is taken from its orbital, as calculated in the same structure without that carrier.", "At a charge of 0, it has 1 C at 1.63 Å and 4 Li at 2.39 Å, where N had 1 C at 1.23 Å and 4 Li at 2.06 Å. At a charge of +1, with one unpaired electron and 75% of the atoms' spin on one P and one N, it has 1 C at 1.66 Å and 4 Li at 2.49 Å, where N had 1 C at 1.23 Å and 4 Li at 2.06 Å.", "At a charge of +1, DD-RSH-CAM leaves a force of 2.0 eV/Å, net of any in the perfect cell, on an atom, so that state might gain up to some tenths of an eV by relaxing. With self-interaction taken out, the study in r²SCAN traps a hole 1.12 eV from the valence-band top, at a charge of +1. Methods can differ by half an eV or more on such a carrier, even on one structure.", "The remaining notes are on the crystal's structure and ground state.", "Learned potentials relaxed some other structures of this formula and put them higher, and DFT didn't calculate them, so one may still be lower."], "on_the_method": {"known_error": "This sort of defect wasn't checked systematically, but donors' levels deeper than 0.1 eV were 0.4 eV from measured ones on average, and anion vacancies' 0.2 eV."}}, "run_times": {"this_property": ["Our DFT code, r²SCAN DFPT permittivity and Born charges with their ground state (5 atoms, 147 k-points, further k-points of its own for the field's response): 6 s on 4 vCPUs (AMD EPYC).", "Our DFT code, RPA@r²SCAN dielectric matrix at one q-point with its ground state (5 atoms, 9 k-points, 522 empty bands, 150 eV screening cutoff): 4 s on 4 vCPUs (AMD EPYC).", "Our DFT code, DD-RSH-CAM single point (5 atoms, 75 k-points): 6 s on 16 vCPUs (AMD EPYC).", "Our DFT code, DD-RSH-CAM's screened stand-in single point with band energies (5 atoms, 75 k-points, bands at 1 k-point): 11 s on 16 vCPUs (AMD EPYC).", "Our DFT code, r²SCAN single point (5 atoms, 147 k-points): 4 s on 4 vCPUs (AMD EPYC).", "Our DFT code, HSE06 single point with band energies (5 atoms, 75 k-points, bands at 1 k-point): 4 s on 16 vCPUs (AMD EPYC).", "Our DFT code, r²SCAN single point with band energies (5 atoms, 432 k-points, bands at 4 k-points): 5 s on 4 vCPUs (AMD EPYC).", "Our DFT code, r²SCAN DFPT Γ-point phonons, permittivity and Born charges with their ground state (5 atoms, 147 k-points, further k-points of its own for the field's response): 12 s on 4 vCPUs (AMD EPYC).", "pydefect, finite-size charge corrections, 22 runs: 2 to 7 s each on 4 vCPUs, summing to 73 s.", "Its runs, timed or not, include those on the perfect crystal, and the semilocal search for the defect's structures."]}}